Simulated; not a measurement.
{"formula": "SnSbP", "space_group": "C2/m", "property": "band gap", "method": {"name": "HSE06, without phonons or spin–orbit coupling, but for the values that name the coupling", "program": "dft", "known_error": "In our tests HSE06 closed several narrow gaps, of up to 0.3 eV, and an optical one of 0.75 eV. A zero can also be false where the real crystal has a lower symmetry."}, "caution": "The crystal's structure or ground state is in some doubt; see the notes after the results.", "values": {"band_gap_eV": 0.0, "band_gap_with_spin_orbit_eV": 0.0}, "structure": {"cell": {"a": 14.353, "b": 4.039, "c": 5.665, "beta": 109.12}, "sites": [["Sn", "4i", 0.0357, 0, 0.2827], ["Sb", "4i", 0.325, 0, 0.0566], ["P", "4i", 0.3437, 0, 0.6227]], "relaxed_in": "r²SCAN+rVV10", "starting_structure": "a calculated one from the Alexandria database"}, "ground_state": {"method": "r²SCAN+rVV10", "program": "dft", "energy_above_hull_meV_per_atom": 89, "band_gap_eV": 0.0, "band_gap_with_spin_orbit_eV": 0.0, "magnetic_order": "none"}, "notes_on_the_results": {"notes": ["When HSE06 is made self-consistent with spin–orbit coupling, there is still no gap.", "The remaining notes are on the crystal's structure and ground state.", "The crystal's relaxation moved far from the starting structure.", "The crystal's relaxation began in space group P-1 with 6 atoms in the primitive cell, and ended within 0.03 Å of the higher symmetry of space group C2/m."]}, "run_times": {"this_property": ["HSE06 single point with band energies (6 atoms, 128 k-points, bands at 6 k-points): 22 s on 16 vCPUs (Intel Xeon).", "r²SCAN+SOC single point with band energies (6 atoms, 200 k-points, with a search for the band edges over many further k-points): 17 s on 16 vCPUs (Intel Xeon).", "HSE06+SOC single point with band energies (6 atoms, 128 k-points, bands at 2 k-points): 3.2 min on 16 vCPUs (Intel Xeon).", "r²SCAN single point (6 atoms, 60 k-points): 9 s on 4 vCPUs (Intel Xeon).", "r²SCAN single point (6 atoms, 624 k-points): 17 s on 16 vCPUs (Intel Xeon).", "r²SCAN single point with band energies (6 atoms, 300 k-points, bands at 754 k-points): 16 s on 16 vCPUs (Intel Xeon).", "Together these used 72 vCPU-minutes."]}}